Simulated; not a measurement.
{"material": "amorphous SiO₂/largely crystalline HfO₂ with an oxide layer of 50% Be and 50% Ra", "family": "dipole layers between amorphous silica and largely crystalline hafnia", "design": {"dopant": "Ra", "codopant": "Be", "share": 50}, "added_cations_1e14_per_cm2": {"Be": 3.63, "Ra": 3.63}, "method": "Learned potentials made this structure. NEP89 quenched the two films, and PET-MAD relaxed them, and then, with every mass set to 25 u, melted the middle of the stack at 5000 K, held it at 3200 K for 4.5 ps, cooled it to 1400 K in 9 ps and then to 100 K, and relaxed it. r²SCAN at 500 eV (PAW, Γ point, dipole correction) then relaxed it for up to 12 steps, towards 0.12 eV/Å. Atoms tagged 0 stayed where the potentials put them, and those tagged 2 moved as one body. The undoped stacks' and crystalline oxides' values were calculated beforehand in the DFT code, with the same PAW files. A threshold shift is the vacuum step of a blank, which is the same stack with a layer of HfO₂, less this stack's.", "check_against_measurements": "This method missed its check: for six elements, differences between mean shifts were 0.32 V off, where 0.25 was allowed and predicting no change gives 0.44. That supports a large change's direction, and not its size. The other quantities are unchecked. No measured shift was compared for Be. No measured shift was compared for Ra.", "limits": "There is no silicon channel, gate metal or fixed charge, and the layer was put at the interface by hand. The potentials have no explicit long-range electrostatics. PET-MAD's energies favour large dipoles more than r²SCAN's do, so it probably exaggerates differences between layers. The slab's free faces can set its gap. The melt's height is fixed by an assumed volume for each oxide, which the added thickness mostly repeats.", "note": "This is one small glass. Its step scatters from glass to glass by 0.6 to 1.2 V, depending on the layer, so only the mean of many is a prediction. A state's shares are as the DFT code divides it among the atoms, and another division would give other shares.", "zero_of_the_shifts": "The blank only adds HfO₂ to HfO₂, which should shift nothing, yet its vacuum step lies 0.26 ± 0.05 V from that of the stack with no layer, for an unknown cause. So the zero of these shifts is unsure by about that much, and those from the blank were mostly more negative than the measured ones.", "threshold_shift_of_all_cells_V": {"mean": -0.628, "standard_error": 0.077, "cells": 128, "mean_from_the_stack_with_no_layer": -0.363}, "r2SCAN": {"vacuum_step_hafnia_less_silica_eV": -1.692, "slab_gap_eV": 3.987, "highest_filled_state_shares": {"O": 0.94, "Si": 0.03, "Hf": 0.01, "Ra": 0.02, "Be": 0.0}, "lowest_empty_state_shares": {"O": 0.39, "Si": 0.0, "Hf": 0.6, "Ra": 0.0, "Be": 0.0}, "threshold_shift_V": -0.099, "largest_force_left_eV_per_angstrom": 0.107, "dopants": {"Be": {"effective_coordination_number": 2.8, "oxygen_bond_angstrom": 1.547, "share_of_its_oxygens_on_Si": 0.55, "share_of_its_oxygens_on_Hf": 0.64}, "Ra": {"effective_coordination_number": 5.92, "oxygen_bond_angstrom": 2.855, "share_of_its_oxygens_on_Si": 0.61, "share_of_its_oxygens_on_Hf": 0.57}}, "Si_O_Si_bridges": 40, "oxygens_on_one_Si": 16, "O_O_bonds": 0}, "structure_from_the_learned_potentials": {"cell_angstrom": [10.5, 10.5, 29.0], "elements": "O O Si O Si O Si O O O O Si O Si O O Si O O O O O O Si O O O O Si O O O Si Si Si O O Si O O Si O Si O O Si Si O O Si O Si Si O Si Si O O O O O O O O O O O Si O O Si Si Hf O O Hf O Hf Hf O O O O O O Hf O Hf O O O O O Hf Hf O Hf Hf O O Hf Hf O O Hf Hf Hf O O Hf O Hf O O O O O O Hf Hf O O O Hf O Hf O O O O O O O O O O O O Hf O O O Hf Hf O O Ra Ra Ra O Be Be O O Be Ra O O Be O", "tags": "1110001100010010101011111100111101111010010011000101000010111001101101012222221122122222112122221221112112112121112222121212112111211111211211211111111111111111", "positions_angstrom": [[7.46, 3.065, 10.486], [3.461, 5.644, 9.976], [0.581, 4.367, 12.239], [10.055, 2.446, 9.068], [4.059, 4.326, 6.118], [10.076, 6.903, 7.909], [2.378, 6.49, 10.774], [8.681, 2.073, 12.673], [9.13, 8.247, 6.031], [6.52, 6.773, 7.872], [8.006, 0.011, 5.963], [4.266, 8.674, 10.713], [5.602, 4.932, 6.052], [1.937, 6.441, 5.81], [1.352, 7.296, 9.83], [5.473, 0.71, 6.7], [6.242, 5.49, 12.306], [7.048, 4.171, 8.104], [1.225, 5.412, 15.968], [9.766, 10.467, 7.816], [7.754, 9.43, 12.052], [5.498, 8.034, 9.93], [3.365, 9.53, 9.642], [3.279, 0.641, 9.477], [4.908, 3.543, 9.533], [0.311, 4.489, 13.82], [3.003, 5.303, 5.272], [2.064, 6.485, 7.435], [8.794, 9.185, 10.819], [6.598, 7.007, 12.766], [2.103, 3.53, 9.488], [4.939, 5.062, 13.158], [3.913, 1.186, 6.544], [10.393, 5.59, 15.007], [6.451, 4.045, 9.654], [4.749, 9.624, 11.951], [1.521, 5.635, 11.85], [9.46, 9.825, 6.326], [6.345, 5.364, 10.647], [7.665, 1.368, 8.157], [1.809, 9.397, 6.067], [8.144, 8.049, 9.826], [6.841, 5.403, 7.049], [6.835, 9.361, 8.076], [10.123, 8.58, 11.529], [1.806, 1.437, 11.898], [6.793, 7.977, 8.931], [0.389, 10.054, 5.542], [3.007, 0.001, 5.834], [4.717, 0.766, 11.939], [3.948, 2.685, 5.825], [3.482, 4.246, 9.161], [1.074, 7.456, 8.27], [0.328, 6.162, 5.505], [9.141, 1.09, 8.832], [9.542, 6.713, 6.383], [5.89, 1.372, 12.798], [3.537, 4.511, 7.598], [4.555, 1.142, 10.354], [7.473, 4.438, 12.768], [9.722, 4.191, 11.412], [3.166, 1.264, 7.99], [1.465, 8.93, 7.63], [1.482, 1.1, 14.988], [3.289, 7.631, 11.519], [2.218, 7.992, 5.305], [9.007, 0.167, 10.188], [8.336, 3.387, 11.828], [8.254, 5.712, 6.269], [1.873, 1.149, 10.252], [6.946, 0.243, 7.206], [2.154, 10.179, 15.491], [9.791, 8.874, 23.291], [2.787, 2.377, 21.722], [8.036, 4.781, 23.718], [8.04, 0.967, 22.203], [9.785, 2.379, 21.719], [4.538, 0.967, 22.206], [4.324, 5.341, 18.222], [6.386, 5.939, 18.334], [2.788, 7.624, 21.706], [1.039, 10.019, 23.723], [7.997, 1.235, 20.112], [8.042, 10.023, 23.724], [9.789, 5.097, 21.903], [6.29, 8.876, 23.295], [6.288, 10.351, 21.914], [1.041, 6.212, 22.186], [7.777, 3.639, 19.067], [8.049, 8.763, 19.318], [4.536, 10.022, 23.728], [1.118, 1.545, 20.052], [9.794, 7.625, 21.703], [2.79, 3.63, 23.304], [6.288, 3.633, 23.299], [8.037, 2.337, 23.675], [3.004, 2.592, 19.589], [9.787, 3.631, 23.301], [9.79, 10.351, 21.907], [4.593, 5.069, 16.317], [4.481, 0.039, 17.889], [0.935, 5.488, 17.991], [4.54, 2.335, 23.679], [6.046, 1.29, 17.825], [6.4, 7.63, 19.5], [1.039, 0.966, 22.201], [9.638, 2.412, 19.526], [1.034, 6.422, 20.032], [1.039, 7.576, 23.662], [9.69, 7.694, 19.601], [1.039, 4.775, 23.719], [0.237, 8.743, 13.385], [4.53, 1.172, 20.018], [4.834, 3.703, 19.394], [6.289, 5.098, 21.898], [8.042, 7.582, 23.657], [6.284, 2.378, 21.719], [2.791, 5.095, 21.905], [2.585, 7.8, 19.64], [8.04, 6.216, 22.184], [0.727, 9.016, 19.596], [4.54, 4.779, 23.72], [2.583, 4.2, 18.458], [2.789, 8.873, 23.294], [2.801, 1.43, 17.965], [7.601, 0.55, 13.561], [1.035, 2.332, 23.676], [5.584, 8.858, 18.131], [1.214, 9.664, 16.703], [8.09, 6.261, 20.067], [6.291, 7.628, 21.705], [9.082, 5.142, 15.74], [10.441, 3.99, 18.753], [3.723, 10.247, 15.994], [2.757, 6.727, 17.969], [9.659, 10.179, 14.261], [4.542, 7.582, 23.657], [6.768, 9.229, 14.308], [6.331, 2.26, 19.55], [2.789, 10.35, 21.91], [4.453, 6.745, 19.98], [3.079, 9.585, 18.99], [4.539, 6.214, 22.184], [1.207, 0.11, 18.462], [9.952, 1.043, 18.112], [0.74, 0.483, 12.572], [3.034, 3.532, 14.794], [4.519, 7.549, 14.707], [8.157, 9.928, 16.797], [7.58, 1.373, 15.28], [7.538, 5.154, 19.083], [0.292, 0.781, 14.037], [3.281, 1.251, 12.564], [10.324, 7.066, 14.284], [7.039, 8.432, 13.01], [7.04, 3.869, 15.539], [10.027, 6.906, 17.871], [2.058, 9.078, 14.256], [1.008, 2.546, 9.388], [1.478, 3.0, 12.155]]}, "structure_after_r2SCAN": {"cell_angstrom": [10.5, 10.5, 29.0], "elements": "O O Si O Si O Si O O O O Si O Si O O Si O O O O O O Si O O O O Si O O O Si Si Si O O Si O O Si O Si O O Si Si O O Si O Si Si O Si Si O O O O O O O O O O O Si O O Si Si Hf O O Hf O Hf Hf O O O O O O Hf O Hf O O O O O Hf Hf O Hf Hf O O Hf Hf O O Hf Hf Hf O O Hf O Hf O O O O O O Hf Hf O O O Hf O Hf O O O O O O O O O O O O Hf O O O Hf Hf O O Ra Ra Ra O Be Be O O Be Ra O O Be O", "tags": "1110001100010010101011111100111101111010010011000101000010111001101101012222221122122222112122221221112112112121112222121212112111211111211211211111111111111111", "positions_angstrom": [[7.457, 3.096, 10.518], [3.464, 5.673, 9.953], [0.532, 4.437, 12.247], [10.055, 2.446, 9.068], [4.059, 4.326, 6.118], [10.076, 6.903, 7.909], [2.383, 6.508, 10.766], [8.73, 2.14, 12.715], [9.13, 8.247, 6.031], [6.52, 6.773, 7.872], [8.006, 0.011, 5.963], [4.259, 8.698, 10.708], [5.602, 4.932, 6.052], [1.937, 6.441, 5.81], [1.362, 7.313, 9.822], [5.473, 0.71, 6.7], [6.203, 5.533, 12.315], [7.048, 4.171, 8.104], [1.124, 5.709, 15.958], [9.766, 10.467, 7.816], [7.797, 9.415, 12.073], [5.491, 8.058, 9.924], [3.336, 9.538, 9.643], [3.251, 0.647, 9.471], [4.912, 3.565, 9.542], [0.309, 4.629, 13.831], [3.003, 5.303, 5.272], [2.064, 6.485, 7.435], [8.793, 9.193, 10.806], [6.56, 7.052, 12.772], [2.103, 3.552, 9.478], [4.864, 5.138, 13.119], [3.913, 1.186, 6.544], [10.333, 5.799, 14.934], [6.457, 4.068, 9.67], [4.718, 9.665, 11.942], [1.518, 5.652, 11.82], [9.46, 9.825, 6.326], [6.34, 5.395, 10.65], [7.665, 1.368, 8.157], [1.809, 9.397, 6.067], [8.143, 8.048, 9.821], [6.841, 5.403, 7.049], [6.835, 9.361, 8.076], [10.176, 8.649, 11.444], [1.775, 1.504, 11.879], [6.793, 7.977, 8.931], [0.389, 10.054, 5.542], [3.007, 0.001, 5.834], [4.68, 0.812, 11.897], [3.948, 2.685, 5.825], [3.486, 4.261, 9.165], [1.074, 7.456, 8.27], [0.328, 6.162, 5.505], [9.141, 1.09, 8.832], [9.542, 6.713, 6.383], [5.887, 1.43, 12.681], [3.537, 4.511, 7.598], [4.534, 1.16, 10.311], [7.399, 4.46, 12.808], [9.655, 4.298, 11.448], [3.166, 1.264, 7.99], [1.465, 8.93, 7.63], [1.297, 1.419, 14.801], [3.292, 7.647, 11.521], [2.218, 7.992, 5.305], [8.953, 0.182, 10.178], [8.303, 3.445, 11.878], [8.254, 5.712, 6.269], [1.856, 1.189, 10.234], [6.946, 0.243, 7.206], [1.972, 10.557, 15.435], [9.596, 9.445, 23.286], [2.592, 2.948, 21.717], [7.841, 5.352, 23.712], [7.845, 1.538, 22.197], [9.59, 2.95, 21.714], [4.343, 1.538, 22.2], [4.135, 5.844, 18.2], [6.189, 6.488, 18.347], [2.592, 8.196, 21.7], [0.844, 10.59, 23.718], [7.798, 1.787, 20.115], [7.847, 10.594, 23.718], [9.594, 5.668, 21.898], [6.095, 9.446, 23.29], [6.093, 10.922, 21.908], [0.846, 6.783, 22.18], [7.567, 4.168, 19.02], [7.891, 9.256, 19.333], [4.341, 10.593, 23.723], [0.925, 2.081, 20.045], [9.599, 8.196, 21.698], [2.594, 4.201, 23.298], [6.093, 4.204, 23.293], [7.842, 2.908, 23.669], [2.819, 3.118, 19.581], [9.592, 4.202, 23.296], [9.595, 10.922, 21.902], [4.431, 5.412, 16.359], [4.3, 0.549, 17.819], [0.751, 5.983, 17.925], [4.345, 2.906, 23.674], [5.775, 1.908, 17.767], [6.209, 8.175, 19.49], [0.844, 1.537, 22.196], [9.438, 2.931, 19.49], [0.846, 6.961, 20.03], [0.844, 8.147, 23.656], [9.532, 8.185, 19.59], [0.844, 5.346, 23.714], [0.181, 8.965, 13.322], [4.349, 1.705, 20.036], [4.64, 4.23, 19.406], [6.094, 5.669, 21.892], [7.847, 8.153, 23.651], [6.089, 2.948, 21.713], [2.596, 5.666, 21.9], [2.403, 8.328, 19.603], [7.845, 6.786, 22.178], [0.538, 9.547, 19.556], [4.345, 5.35, 23.714], [2.37, 4.77, 18.57], [2.594, 9.444, 23.288], [2.623, 1.97, 17.948], [7.52, 0.624, 13.562], [0.84, 2.903, 23.67], [5.43, 9.406, 18.13], [1.019, 10.179, 16.696], [7.917, 6.767, 20.066], [6.096, 8.199, 21.699], [8.997, 5.438, 15.666], [10.21, 4.527, 18.709], [3.526, 10.728, 15.96], [2.58, 7.251, 17.939], [9.562, 10.36, 14.216], [4.348, 8.153, 23.651], [6.742, 9.301, 14.304], [6.128, 2.788, 19.518], [2.594, 10.921, 21.904], [4.261, 7.312, 19.994], [2.903, 10.114, 18.955], [4.344, 6.785, 22.179], [1.028, 0.652, 18.433], [9.763, 1.569, 18.091], [0.667, 0.544, 12.482], [2.948, 3.764, 14.777], [4.398, 7.755, 14.515], [8.204, 10.095, 16.754], [7.404, 1.499, 15.228], [7.343, 5.687, 19.064], [0.094, 1.029, 13.874], [3.249, 1.307, 12.531], [10.33, 7.234, 14.145], [7.06, 8.455, 13.051], [6.943, 4.03, 15.668], [9.872, 7.449, 17.826], [1.933, 9.341, 14.316], [1.011, 2.559, 9.383], [1.396, 3.05, 12.146]]}, "run_times": ["melt and quench of 2 cells with the learned potential PET-MAD, 64 runs (160 atoms): 2,158 to 6,108 s each on 4 vCPUs (AMD EPYC, Intel Xeon).", "r²SCAN relaxation, 128 runs (160 atoms): 242 to 1,417 s each on 16 vCPUs (AMD EPYC, Intel Xeon).", "HSE06 single point, 4 runs (160 atoms): 644 to 973 s each on 16 vCPUs (AMD EPYC, Intel Xeon)."]}